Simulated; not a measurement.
{"formula": "GeAsSe", "space_group": "Pnna", "property": "a dopant's or impurity's charge states, levels and formation energy", "of": {"defect": "C on Se's site"}, "series": ["Guests on Se's site in GeAsSe (Pnna)", "C on Se's site in different crystals"], "results": {"r²SCAN+rVV10": {"method": {"name": "r²SCAN+rVV10 supercell at one k-point, searched from several starting structures in PBEsol, corrected for its size, and set against HSE06's band edges", "program": "VASP 6.6.1 for the supercells and the alignment of the band edges, and our DFT code for the host's permittivities, gap in HSE06 and competing phases, with our own scripts for the search, the relaxations and the size correction", "known_error": "As it's run here, against 16 measured levels of s and p elements on a site (12 in Si or Ge), this method was 0.09 eV off on average, or 7% of the gap (34% at worst), where guessing mid-gap is 31% off. That passed our mark. It gave no value for 2 more. The tests of the method as it's run here weren't blind: the calculation, and our rules for which values count, were refined after results on those cases had been seen, though nothing was fitted to them. Formation energies were checked only for 8 interstitial 3d metals in Si, and were 0.43 eV (16%) from measured ones on average, and mostly too low.", "formation_energies": "They are VASP's, and aren't shifted to our DFT code's, since no repeat in that code gave one. Only one of the host's elements is set by our DFT code's formation energy of the host. VASP's PAW files here are lighter, and on 247 binary compounds such files' formation energies differed from our DFT code's by 2% on average, but by up to 0.6 eV an ion in oxides."}, "values": {"stable_charges": null, "transition_levels": null, "formation_energy_with_fermi_level_at_valence_band_top_eV": null, "formation_energy_with_fermi_level_in_mid_gap_eV": null}}, "HSE06": {"method": {"name": "HSE06 supercell at one k-point, with the atoms relaxed from where r²SCAN+rVV10 left them after a search in PBEsol, and corrected for its size", "program": "Our DFT code, after the semilocal runs in VASP 6.6.1, with our own scripts for the search, the relaxations and the size correction", "known_error": "As it's run here, against 18 measured levels of s and p elements on a site (13 in Si or Ge), this method was 0.08 eV off on average, or 9% of the gap (36% at worst), and mostly too high, where guessing mid-gap is 32% off. That passed our mark. The tests of the method as it's run here weren't blind: the calculation, and our rules for which values count, were refined after results on those cases had been seen, though nothing was fitted to them."}, "values": {"stable_charges": null, "transition_levels": null}}, "DD-RSH-CAM": {"method": {"name": "DD-RSH-CAM supercell at one k-point, with the atoms relaxed from where r²SCAN+rVV10 left them after a search in PBEsol, and corrected for its size", "program": "Our DFT code, after the semilocal runs in VASP 6.6.1, with our own scripts for the search, the relaxations and the size correction", "known_error": "As it's run here, against 16 measured levels of s and p elements on a site (13 in Si or Ge), this method was 0.10 eV off on average, or 10% of the gap (42% at worst), and mostly too high, where guessing mid-gap is 31% off. That passed our mark. It gave no value for 2 more. The tests of the method as it's run here weren't blind: the calculation, and our rules for which values count, were refined after results on those cases had been seen, though nothing was fitted to them."}, "values": {"stable_charges": null, "transition_levels": null}}}, "agreement": "No functional gave this defect settled charges or levels, so there are none to compare.", "explaining_quantities": {"about": "These are for the first supercell, and the charges that came out stable, except those whose energy is only an estimate. Each functional relaxes from the last one's structure, and stops once it's predicted to gain under 8 meV more (16 in r²SCAN, after its first step), so distances may be a few hundredths of an Å off its own minimum, or still the last one's. One k-point can split bonds that should be equal, by as much as 6% for a soft centre in a narrow gap, and so a splitting of that size doesn't show a real distortion. A guest's move off its site may be false too. Orbitals are Kohn–Sham ones at the supercell's one k-point, which misses the band edges, and count from that functional's own valence-band top with no correction for the cell's charge, so they aren't transition levels. The nearest atoms needn't all be bonded.", "host_band_edges_on_r²SCAN+rVV10's_structure_with_the_mean_potentials_aligned": {"r²SCAN+rVV10": {"valence_band_top_eV": 0.0, "conduction_band_bottom_eV": 1.8}, "HSE06": {"valence_band_top_eV": -0.23, "conduction_band_bottom_eV": 2.04}}, "r²SCAN+rVV10": {"moments_and_shares": "within VASP's atomic spheres", "nearest_atoms_of_the_replaced_atom_Å": {"Ge": [2.36, 2.39]}, "by_charge": {"+1": {"is_settled": false, "nearest_atoms_Å": {"Ge": [1.94, 1.95], "Se": [1.99]}, "guest_off_its_site_Å": 1.42, "largest_move_of_a_host_atom_Å": 0.65, "the_cell's_moment_μB": 1, "moment_on_the_guest_μB": 0.37, "highest_filled_orbital": {"eV": -0.09, "percent_on_the_guest": 1}, "lowest_empty_orbital": {"eV": 0.73, "percent_on_the_guest": 36}}, "0": {"is_settled": false, "nearest_atoms_Å": {"Ge": [1.95, 1.95], "Se": [2.06]}, "guest_off_its_site_Å": 1.27, "largest_move_of_a_host_atom_Å": 0.66, "the_cell's_moment_μB": 0, "highest_filled_orbital": {"eV": 0.12, "percent_on_the_guest": 24}, "lowest_empty_orbital": {"eV": 1.94, "percent_on_the_guest": 1}}, "-1": {"is_settled": false, "nearest_atoms_Å": {"Ge": [1.96, 1.97], "As": [1.97]}, "guest_off_its_site_Å": 1.21, "largest_move_of_a_host_atom_Å": 1.23, "the_cell's_moment_μB": 1, "moment_on_the_guest_μB": 0.39, "highest_filled_orbital": {"eV": 0.62, "percent_on_the_guest": 3}, "lowest_empty_orbital": {"eV": 1.3, "percent_on_the_guest": 34}}, "-2": {"is_settled": false, "nearest_atoms_Å": {"Ge": [1.91, 1.92], "As": [1.94]}, "guest_off_its_site_Å": 0.95, "largest_move_of_a_host_atom_Å": 1.32, "the_cell's_moment_μB": 0, "highest_filled_orbital": {"eV": 0.78, "percent_on_the_guest": 14}, "lowest_empty_orbital": {"eV": 1.92, "percent_on_the_guest": 1}}}}, "HSE06": {"moments_and_shares": "Hirshfeld's and Voronoi's, in our DFT code", "nearest_atoms_of_the_replaced_atom_Å": {"Ge": [2.36, 2.38]}, "by_charge": {"+1": {"is_settled": false, "nearest_atoms_Å": {"Ge": [1.93, 1.95], "Se": [1.96]}, "guest_off_its_site_Å": 1.41, "largest_move_of_a_host_atom_Å": 0.65, "the_cell's_moment_μB": 1, "moment_on_the_guest_μB": 0.56, "highest_filled_orbital": {"eV": -0.12, "percent_on_the_guest": 1}, "lowest_empty_orbital": {"eV": 1.12, "percent_on_the_guest": 42}}, "0": {"is_settled": false, "nearest_atoms_Å": {"Ge": [1.94, 1.95], "Se": [2.04]}, "guest_off_its_site_Å": 1.26, "largest_move_of_a_host_atom_Å": 0.65, "the_cell's_moment_μB": 0, "highest_filled_orbital": {"eV": 0.09, "percent_on_the_guest": 25}, "lowest_empty_orbital": {"eV": 2.46, "percent_on_the_guest": 1}}, "-1": {"is_settled": false, "nearest_atoms_Å": {"As": [1.95], "Ge": [1.96, 1.96]}, "guest_off_its_site_Å": 1.21, "largest_move_of_a_host_atom_Å": 1.23, "the_cell's_moment_μB": 1, "moment_on_the_guest_μB": 0.58, "highest_filled_orbital": {"eV": 0.65, "percent_on_the_guest": 2}, "lowest_empty_orbital": {"eV": 1.71, "percent_on_the_guest": 43}}, "-2": {"is_settled": false, "nearest_atoms_Å": {"Ge": [1.9, 1.91], "As": [1.92]}, "guest_off_its_site_Å": 0.96, "largest_move_of_a_host_atom_Å": 1.34, "the_cell's_moment_μB": 0, "highest_filled_orbital": {"eV": 0.83, "percent_on_the_guest": 12}, "lowest_empty_orbital": {"eV": 2.42, "percent_on_the_guest": 1}}}}, "DD-RSH-CAM": {"moments_and_shares": "Hirshfeld's and Voronoi's, in our DFT code", "nearest_atoms_of_the_replaced_atom_Å": {"Ge": [2.36, 2.38]}, "by_charge": {"+1": {"is_settled": false, "nearest_atoms_Å": {"Ge": [1.93, 1.95], "Se": [1.97]}, "guest_off_its_site_Å": 1.41, "largest_move_of_a_host_atom_Å": 0.65, "the_cell's_moment_μB": 1, "moment_on_the_guest_μB": 0.58, "highest_filled_orbital": {"eV": -0.13, "percent_on_the_guest": 1}, "lowest_empty_orbital": {"eV": 1.34, "percent_on_the_guest": 41}}, "0": {"is_settled": false, "nearest_atoms_Å": {"Ge": [1.94, 1.95], "Se": [2.04]}, "guest_off_its_site_Å": 1.26, "largest_move_of_a_host_atom_Å": 0.66, "the_cell's_moment_μB": 0, "highest_filled_orbital": {"eV": 0.06, "percent_on_the_guest": 23}, "lowest_empty_orbital": {"eV": 2.61, "percent_on_the_guest": 1}}, "-1": {"is_settled": false, "nearest_atoms_Å": {"As": [1.95], "Ge": [1.96, 1.97]}, "guest_off_its_site_Å": 1.21, "largest_move_of_a_host_atom_Å": 1.23, "the_cell's_moment_μB": 1, "moment_on_the_guest_μB": 0.6, "highest_filled_orbital": {"eV": 0.64, "percent_on_the_guest": 2}, "lowest_empty_orbital": {"eV": 1.92, "percent_on_the_guest": 41}}, "-2": {"is_settled": false, "nearest_atoms_Å": {"Ge": [1.9, 1.91], "As": [1.92]}, "guest_off_its_site_Å": 0.95, "largest_move_of_a_host_atom_Å": 1.34, "the_cell's_moment_μB": 0, "highest_filled_orbital": {"eV": 0.81, "percent_on_the_guest": 10}, "lowest_empty_orbital": {"eV": 2.58, "percent_on_the_guest": 1}}}}}, "structure": {"host": {"relaxed_in": "r²SCAN+rVV10", "relaxed_by": "our DFT code", "cell": {"a": 5.086, "b": 10.189, "c": 11.909}, "sites": [["Ge", "4c", 0.25, 0, 0.2344], ["Ge", "4d", 0.7054, 0.25, 0.25], ["As", "8e", 0.0785, 0.5855, 0.8689], ["Se", "8e", 0.0714, 0.6565, 0.3899]], "starting_structure": "a measured one from the Crystallography Open Database"}, "defect_in_r²SCAN+rVV10": {"supercell_vectors_Å": [[10.172, 0.0, 0.0], [0.0, 10.189, 0.0], [0.0, 0.0, 11.909]], "the_16_nearest_atoms_from_the_guest_by_charge_Å": {"+1, not settled": [["Ge", -1.88, 0.48, -0.14], ["Ge", 0.79, -1.73, -0.41], ["Se", 0.08, 1.21, -1.57], ["Ge", 0.76, 3.16, -0.26], ["As", 2.61, -1.11, -1.94], ["As", -2.75, -1.11, -1.8], ["As", -0.94, -2.82, -1.81], ["As", 2.48, 2.21, 1.2], ["Ge", 3.55, 0.61, -0.39], ["Se", 1.54, -3.18, 1.31], ["As", -2.76, 2.31, 1.24], ["As", -0.98, 4.04, 1.24], ["Se", 2.31, -0.25, 3.98], ["Ge", -4.39, -2.02, -0.16], ["Se", -2.75, -0.26, 4.0], ["As", -0.14, 2.43, 4.23]], "0, not settled": [["Ge", -1.92, 0.27, -0.21], ["Ge", 0.57, -1.78, -0.58], ["Se", -0.12, 1.06, -1.76], ["Ge", 0.58, 3.01, -0.53], ["As", 2.28, 2.07, 0.95], ["Ge", 3.35, 0.46, -0.62], ["As", 2.4, -1.25, -2.15], ["As", -2.91, -1.23, -1.93], ["As", -1.15, -2.92, -1.99], ["Se", 1.36, -3.3, 1.08], ["As", -2.92, 2.16, 1.01], ["As", -1.14, 3.9, 0.99], ["Se", 2.08, -0.47, 3.71], ["As", -0.33, 2.21, 3.97], ["Se", -2.91, -0.47, 3.72], ["Se", 4.71, -0.51, 1.09]], "-1, not settled": [["Ge", 0.56, -1.79, -0.58], ["As", 1.32, 1.34, 0.59], ["Ge", -1.73, 0.62, -0.73], ["Ge", 0.33, 3.1, -0.84], ["Se", -0.82, 1.92, -2.52], ["Ge", 3.21, 0.47, -0.74], ["As", 2.36, -1.31, -2.2], ["As", -1.16, -2.87, -1.99], ["As", -2.88, -1.11, -2.04], ["Se", 1.38, -3.27, 1.1], ["As", -2.9, 2.16, 0.86], ["Se", 2.02, -0.37, 3.7], ["As", -1.19, 3.99, 0.9], ["As", -0.42, 2.27, 3.96], ["Se", -2.97, -0.36, 3.68], ["Se", 4.62, -0.32, 1.03]], "-2, not settled": [["Ge", 0.6, -1.66, -0.72], ["Ge", -1.57, 0.63, -0.9], ["As", 1.33, 1.34, 0.45], ["Ge", 0.45, 3.13, -1.05], ["Ge", 3.25, 0.54, -0.93], ["Se", -0.78, 2.03, -2.72], ["As", 2.43, -1.25, -2.38], ["As", -2.81, 2.22, 0.63], ["Se", 1.48, -3.23, 0.89], ["As", -1.05, -2.8, -2.17], ["As", -2.79, -1.05, -2.22], ["Se", 2.11, -0.32, 3.48], ["As", -1.11, 4.04, 0.67], ["As", -0.32, 2.33, 3.71], ["Se", -2.84, -0.29, 3.44], ["Se", 4.69, -0.26, 0.82]]}}}, "notes": {"on all the methods": ["Charges from +2 to −2 were calculated, in a supercell of 48 atoms whose images lie 10.2 Å apart. There, at one mean-value k-point, away from Γ, VASP relaxed 23 defect structures with PBEsol, and then, with r²SCAN+rVV10, the best at each charge that the defect held. A relaxation stops, often at its first step in the second functional, once it is predicted to gain under 4 meV more in the first or 8 meV in the second (16 after its first step), and that gain is counted. One that runs out of steps may have up to 50 meV left. The size correction (after Kumagai and Oba) uses a static permittivity of 7.4 to 12.9 by axis.", "At a charge of +2 at least one starting structure didn't settle, or moved atoms too far out for this cell, and is left out.", "Only the nearest neighbours are listed, so longer bonds may be left out.", "Every value leaves out spin–orbit coupling, which in r²SCAN+rVV10 narrows the host's gap by 0.02 eV (1%).", "The host was relaxed with its symmetry kept. On a coarser k-mesh that both codes took, VASP's gap with the supercell's PAW files differs from our DFT code's in HSE06 by −0.019 eV (−0.8%), and in DD-RSH-CAM by −0.036 eV (−1.5%).", "DD-RSH-CAM's share of exact exchange comes from the electronic permittivity in r²SCAN, and wasn't made self-consistent. Fitted to the screening in the random-phase approximation on r²SCAN's bands, its inverse range is 1.19 Å⁻¹.", "The search can miss a lower structure. In the quickest 59 settled defects of a random sample, twelve further random starting structures at each charge that they held lowered the least energy at some Fermi level by over 0.1 eV in 8, in r²SCAN's first supercell, and by up to 1.3 eV (26% of that gap). This record's search had no such random structures.", "To scale any error here, 0.1 eV is 4.4% of this crystal's gap in HSE06. The tests and other runs of ours that the methods' notes cite mostly used earlier builds of the programs."], "on r²SCAN+rVV10": ["The band edges are HSE06's, by our DFT code, 2.3 eV apart, with the top placed by VASP. Aligned by the mean electrostatic potential, HSE06's valence-band top lies 0.23 eV below r²SCAN+rVV10's, and its conduction-band bottom 0.24 eV above r²SCAN+rVV10's, whose gap is 1.80 eV with the supercell's settings. Unless it is said below, a deep level stays put while those edges move, so its depth changes by that edge's shift.", "The defect's levels aren't settled, since at a charge of +2 a rearrangement reached the far half of the cell. Started from the same rearrangement, the perfect supercell gains nothing that matters in PBEsol, so the rearrangement is the defect's own, and reaches too far for this cell.", "The study goes on without counting those runs of the defect, so none of the numbers below is settled. As the Fermi level rises through the gap, the defect's charge goes from +1 to 0, then −1, then −2. (+1/0) lies 0.43 eV above the valence-band top and 1.84 eV below the conduction-band bottom. (0/−1) lies 1.07 eV above the valence-band top and 1.20 eV below the conduction-band bottom. (−1/−2) lies 1.56 eV above the valence-band top and 0.71 eV below the conduction-band bottom.", "At a charge of −2, it has 2 Ge at 1.91 Å and 1 As at 1.94 Å, where Se had 2 Ge at 2.37 Å, and lies 1.0 Å off the site, and one As atom has moved 1.3 Å towards the defect's site. At a charge of −1, with one unpaired electron and 62% of the atoms' spin on one C, it has 2 Ge at 1.97 Å and 1 As at 1.97 Å, where Se had 2 Ge at 2.37 Å, and lies 1.2 Å off the site, and one As atom has moved 1.2 Å towards the defect's site. At a charge of 0, it has 2 Ge at 1.95 Å and 1 Se at 2.06 Å, where Se had 2 Ge at 2.37 Å, and lies 1.3 Å off the site. At a charge of +1, with one unpaired electron and 61% of the atoms' spin on one C, it has 2 Ge at 1.95 Å and 1 Se at 1.99 Å, where Se had 2 Ge at 2.37 Å, and lies 1.4 Å off the site.", "Formation energy, not settled: 3.84 eV with the Fermi level in mid-gap (3.48 eV at the valence-band top and 2.00 eV at the conduction-band bottom), under the conditions of growth that favour the defect most, with chemical potentials, counted from the elements at 0 K, of 0.00 eV for C and −0.50 eV for Se, in equilibrium with elemental C and solid GeAs from the Materials Project.", "At a charge of 0 the defect can capture an electron from the conduction-band bottom, which frees 1.20 eV. Its luminescence isn't settled, since with the atoms held the charge of −1 didn't stay on the defect, so these numbers are only for information. The atoms then move, by 17.8 amu^½ Å in mass-weighted distance, and give 1.20 eV to phonons, which is more than that, so it gives off no light. Of that relaxation, 0.03 eV is the correction for the cell's size, mostly for the ions' polarisation beyond it. The motion and its forces are only those within the cell. By the forces that set off that motion, the phonons' mean energy is 6 meV, and so the Huang–Rhys factor is 205. The two states' parabolas cross 0.00 eV up, which is the classical barrier to capture without light. Any error in HSE06's gap passes into these energies.", "These further numbers aren't settled. Another state at a charge of +2 isn't counted, since a rearrangement reached the far half of the cell. If it is counted, then by r²SCAN+rVV10's own states, at +2, +1, 0, −1 and −2, the uncounted state at a charge of +2 misses being stable by 0.33 eV.", "The chemical potentials rest on energies at 0 K in r²SCAN+rVV10, by our DFT code, of the elements, the host and any competing phases, each relaxed within its symmetry and searched for lower magnetic states in small cells. Those phases were picked from lists of known and predicted crystals by earlier calculations and learned potentials' estimates, so one may have been missed. Unmeasured cells that seem to be only the host with a little of the guest weren't counted."], "on HSE06": ["The defect's levels aren't settled, since at a charge of +2 a rearrangement reached the far half of the cell. Started from the same rearrangement, the perfect supercell gains nothing that matters in PBEsol, so the rearrangement is the defect's own, and reaches too far for this cell. The study goes on without counting those runs of the defect, so none of the numbers below is settled.", "Our DFT code then relaxed the perfect cell and six of the defect's structures in HSE06, on the same lattice but without dispersion forces. The perfect cell's atoms moved by up to 0.03 Å, which gained 0.04 eV, and the defect's structures were given the same moves beforehand. The valence-band top and the gap of 2.29 eV are HSE06's by our DFT code for the crystal's own cell, whose atoms were relaxed likewise, but on a k-mesh and with its symmetry kept. That widened the gap by 0.02 eV.", "At each structure's end our DFT code searched for a lower electronic state, with the net spin free. The atoms were held in that search, so it can miss a state that is lower only once they have moved. At a charge of +2 it found a state 0.03 eV lower, with a net moment of 0.0 μB, which isn't counted, since a carrier is in a band or a wide orbital there, which gains too much by exchange with itself in so small a cell.", "As the Fermi level rises through the gap, the defect's charge goes from +1 to 0, then −1, then −2. (+1/0) lies 0.41 eV above the valence-band top and 1.87 eV below the conduction-band bottom. (0/−1) lies 1.23 eV above the valence-band top and 1.06 eV below the conduction-band bottom. (−1/−2) lies 1.61 eV above the valence-band top and 0.68 eV below the conduction-band bottom.", "Counting from the valence-band top, the study from r²SCAN+rVV10's energies, in HSE06's gap of 2.27 eV on r²SCAN's structure, has (+1/0) at 0.43 eV; (0/−1) at 1.07 eV; (−1/−2) at 1.56 eV.", "At a charge of −2, it has 2 Ge at 1.91 Å and 1 As at 1.92 Å, where Se had 2 Ge at 2.36 Å, and lies 1.0 Å off the site, and one As atom has moved 1.3 Å towards the defect's site. At a charge of −1, with one unpaired electron and 58% of the atoms' spin on one C, it has 1 As at 1.95 Å and 2 Ge at 1.96 Å, where Se had 2 Ge at 2.36 Å, and lies 1.2 Å off the site, and one As atom has moved 1.2 Å towards the defect's site. At a charge of 0, it has 2 Ge at 1.94 Å and 1 Se at 2.04 Å, where Se had 2 Ge at 2.36 Å, and lies 1.3 Å off the site. At a charge of +1, with one unpaired electron and 56% of the atoms' spin on one C, it has 2 Ge at 1.94 Å and 1 Se at 1.96 Å, where Se had 2 Ge at 2.36 Å, and lies 1.4 Å off the site.", "The defect's own relaxation in HSE06 gained 0.02 eV at +2, 0.02 eV at +1, 0.02 eV at 0, 0.02 eV at −1 and 0.02 eV at −2.", "At a charge of −1 the defect can capture a hole from the valence-band top, which frees 1.23 eV. Its luminescence isn't settled, since its levels aren't, so these numbers are only for information. The atoms then move, by 18.1 amu^½ Å in mass-weighted distance, and give 0.93 eV to phonons, so the emission peaks at 0.31 eV. Of that relaxation, 0.03 eV is the correction for the cell's size, mostly for the ions' polarisation beyond it. The motion and its forces are only those within the cell. By the forces that set off that motion, the phonons' mean energy is 15 meV, and so the Huang–Rhys factor is 63. That makes the band 0.27 eV wide at half its height in the cold, and 0.52 eV at 300 K. The two states' parabolas cross 0.03 eV up, which is the classical barrier to capture without light. Any error in HSE06's gap passes into these energies.", "These further numbers aren't settled. Another state at a charge of +2 isn't counted, since a rearrangement reached the far half of the cell before the hybrid's own relaxation. If it is counted, then by HSE06's own states, at +2, +1, 0, −1 and −2, the uncounted state at a charge of +2 misses being stable by 0.24 eV."], "on DD-RSH-CAM": ["The defect's levels aren't settled, since at a charge of +2 a rearrangement reached the far half of the cell. Started from the same rearrangement, the perfect supercell gains nothing that matters in PBEsol, so the rearrangement is the defect's own, and reaches too far for this cell. The study goes on without counting those runs of the defect, so none of the numbers below is settled.", "Our DFT code then relaxed the perfect cell and six of the defect's structures in DD-RSH-CAM, on the same lattice but without dispersion forces. The perfect cell's atoms moved by up to 0.03 Å, which gained 0.03 eV, and the defect's structures were given the same moves beforehand. The valence-band top and the gap of 2.46 eV are DD-RSH-CAM's by our DFT code for the crystal's own cell, whose atoms were relaxed likewise, but on a k-mesh and with its symmetry kept. That widened the gap by 0.01 eV. DD-RSH-CAM's share of exact exchange falls from 100% at short range to 12% at long range, which is the inverse of the crystal's electronic permittivity, and is half way between at 0.4 Å.", "At each structure's end our DFT code searched for a lower electronic state, with the net spin free. The atoms were held in that search, so it can miss a state that is lower only once they have moved. At a charge of +2 it found a state 0.05 eV lower, with a net moment of 0.0 μB, which isn't counted, since a carrier is in a band or a wide orbital there, which gains too much by exchange with itself in so small a cell.", "As the Fermi level rises through the gap, the defect's charge goes from +1 to 0, then −1, then −2. (+1/0) lies 0.52 eV above the valence-band top and 1.94 eV below the conduction-band bottom. (0/−1) lies 1.26 eV above the valence-band top and 1.20 eV below the conduction-band bottom. (−1/−2) lies 1.72 eV above the valence-band top and 0.74 eV below the conduction-band bottom.", "Counting from the valence-band top, the study from r²SCAN+rVV10's energies, in HSE06's gap of 2.3 eV, has (+1/0) at 0.43 eV; (0/−1) at 1.07 eV; (−1/−2) at 1.56 eV. That puts (+1/0) 1.84 eV, (0/−1) 1.20 eV and (−1/−2) 0.71 eV below HSE06's conduction-band bottom.", "At a charge of −2, it has 2 Ge at 1.91 Å and 1 As at 1.92 Å, where Se had 2 Ge at 2.36 Å, and lies 1.0 Å off the site, and one As atom has moved 1.3 Å towards the defect's site. At a charge of −1, with one unpaired electron and 60% of the atoms' spin on one C, it has 1 As at 1.95 Å and 2 Ge at 1.96 Å, where Se had 2 Ge at 2.36 Å, and lies 1.2 Å off the site, and one As atom has moved 1.2 Å towards the defect's site. At a charge of 0, it has 2 Ge at 1.95 Å and 1 Se at 2.04 Å, where Se had 2 Ge at 2.36 Å, and lies 1.3 Å off the site. At a charge of +1, with one unpaired electron and 57% of the atoms' spin on one C, it has 2 Ge at 1.94 Å and 1 Se at 1.97 Å, where Se had 2 Ge at 2.36 Å, and lies 1.4 Å off the site.", "The defect's own relaxation in DD-RSH-CAM gained 0.02 eV at +2, 0.02 eV at +1, 0.02 eV at 0, 0.02 eV at −1 and 0.02 eV at −2.", "At a charge of −1 the defect can capture a hole from the valence-band top, which frees 1.26 eV. Its luminescence isn't settled, since its levels aren't, so these numbers are only for information. The atoms then move, by 18.2 amu^½ Å in mass-weighted distance, and give 0.91 eV to phonons, so the emission peaks at 0.35 eV. Of that relaxation, 0.03 eV is the correction for the cell's size, mostly for the ions' polarisation beyond it. The motion and its forces are only those within the cell. By the forces that set off that motion, the phonons' mean energy is 15 meV, and so the Huang–Rhys factor is 61. That makes the band 0.27 eV wide at half its height in the cold, and 0.52 eV at 300 K. The two states' parabolas cross 0.03 eV up, which is the classical barrier to capture without light. Any error in DD-RSH-CAM's gap passes into these energies.", "These further numbers aren't settled. Another state at a charge of +2 isn't counted, since a rearrangement reached the far half of the cell before the hybrid's own relaxation. If it is counted, then by DD-RSH-CAM's own states, at +2, +1, 0, −1 and −2, the uncounted state at a charge of +2 misses being stable by 0.20 eV."]}, "run_times": ["HSE06 single point, with a search for lower states, in our DFT code, 2 runs (48 atoms): 118 to 233 s each on 8 vCPUs (AMD EPYC).", "HSE06 relaxation, with a search for lower states, in our DFT code, 2 runs (48 atoms): 256 to 486 s each on 8 vCPUs (AMD EPYC).", "HSE06 band edges of the host in our DFT code, 2 runs (24 atoms): 52 to 69 s each on 16 vCPUs (AMD EPYC, Intel Xeon).", "HSE06 relaxation of the host's own cell in our DFT code (24 atoms): 262 s on 8 vCPUs (Intel Xeon).", "HSE06 relaxation, with a search for lower states, in our DFT code, 5 runs (48 atoms): 13 to 24 s each on one H200.", "DD-RSH-CAM single point, with a search for lower states, in our DFT code, 2 runs (48 atoms): 315 to 511 s each on 8 vCPUs (AMD EPYC, Intel Xeon).", "DD-RSH-CAM relaxation, with a search for lower states, in our DFT code (48 atoms): 453 s on 8 vCPUs (AMD EPYC).", "DD-RSH-CAM band edges of the host in our DFT code, 2 runs (24 atoms): 81 to 122 s each on 16 vCPUs (AMD EPYC, Intel Xeon).", "DD-RSH-CAM relaxation of the host's own cell in our DFT code (24 atoms): 362 s on 8 vCPUs (Intel Xeon).", "DD-RSH-CAM relaxation, with a search for lower states, in our DFT code, 6 runs (48 atoms): 20 to 59 s each on one H200."]}